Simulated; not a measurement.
{"step": "Ru(acac)2* → Ru(acac)* + acac*", "abbreviations": {"acac": "acetylacetonate, C5H7O2"}, "face": "CsCl-type RuSi(110)", "about": "Part of a network of reactions for the thermal atomic layer deposition of RuSi on itself. The slab was cut from the crystal at rev-vdW-DF2's lattice (a = 2.931 Å), and is 6.3 Å thick, with its lowest 50% of atoms held and Ru and Si outermost. In rev-vdW-DF2 it had the lowest surface energy of 8 endings of 5 low-index faces that aren't polar, each in its smallest cell, at chemical potentials midway between those of the film's equilibria with its two neighbouring solids. In rev-vdW-DF2's tests of this slab with Cl, CO and an adatom, a finer k-mesh than the energies' moved an energy of adsorption by up to 0.03 eV (1.5%), a wider cell (where the site was the same) by 0.02 eV (1.1%), and more held layers by 0.04 eV (2.2%), where the percentages are of those energies' mean size. The film is taken to be this form of the crystal, though it may grow in another, or be amorphous.", "method": "Plane-wave PAW DFT in our DFT code. rev-vdW-DF2 made the structures and vibrations, from starts that learned potentials proposed, and r²SCAN+rVV10, optB88-vdW and RPBE are single points on those structures. optB88-vdW is close kin to rev-vdW-DF2, so their agreement shows little, and RPBE has no dispersion, so it binds large fragments too weakly. A star marks what is adsorbed. Each fragment is alone in its cell on a clean face, where a film that grows is crowded and rough. Energies are electronic, with no zero-point energy unless they say so. The slab is Ru56Si56, with its lowest 56 atoms held, in a cell of 1.70 nm² by 25 Å, with a dipole correction. Its k-mesh is 2×2 shifted for structures and 3×3 for energies, which are extrapolated from a Gaussian smearing of 0.2 eV. Each energy had a search for lower electronic states. rev-vdW-DF2's also tested for a magnet, and the other methods have spin only where it found one. Wavenumbers are with the slab held still, so by the reduced mass the stretch of a bond to one of its atoms is too low, by up to about half where that atom is much the lighter. Reactants and products are each at their lowest found, and apart, from runs that aren't among those timed here. Atoms count as bonded within 1.22 times the sum of their covalent radii plus 0.1 Å, and hollows of different stacking aren't told apart.", "search": "The learned potential PET-MAD began 32 scans, and refined the lowest. Another learned potential climbed from 32 copies of the lowest tops. DFT tried 2 of the lowest paths, and a lower one may exist. Moves between sites and conformers are taken to be faster than the step. One calculator jumped between all these structures, which is the likely cause of any warning on its trajectory's energy.", "known_errors": ["Against 15 barriers of small molecules on Ru, Rh, Ir and NiAl, derived from measurements (three are those of functionals that match molecular beams, one of them RPBE), the mean absolute error was 0.41 eV (46% of the mean size) in rev-vdW-DF2, 0.50 (55%) in r²SCAN+rVV10, 0.35 (39%) in optB88-vdW and 0.16 (18%) in RPBE. On average rev-vdW-DF2 put the 7 from the gas 0.56 eV (77%) too low, the 5 splittings on the surface 0.29 eV (31%) too low and the 3 recombinations 0.28 eV (22%) too high. In rev-vdW-DF2, 29 differences between them of over 0.2 eV (0.87 on average) were 58% off, and 86% had the right sign. So rev-vdW-DF2 missed our pass mark (0.2 eV and 25%, with differences under 50% off and 85% right in sign). RPBE met it. Trends between faces are barely tested. No measured case had a halogen, a precursor or a large ligand, or was on Mo or a silicide.", "In all 26 whole reactions that were checked against tabulated enthalpies (of metal halides, carbonyls and RuO₄), all four methods put the way from the gaseous precursor to the film too far uphill, by a mean 1.6 to 1.9 eV a molecule (47% to 57% of the mean size). Their spread doesn't show this error, and how it's shared among the steps is unknown.", "A random 162 steps were searched again on PET-MAD alone, about three times as hard and from another seed. In rev-vdW-DF2 its top was over 0.1 eV lower (about 14% of a typical barrier) in 24, and that much higher in 11. Only 10 of the lower ones were converged saddles that lead to the products, and those were at most 0.5 eV lower.", "As a test of the program alone, VASP made r²SCAN+rVV10 single points on the same structures for 1099 steps of smaller fragments without spin. Its barriers differed from our DFT code's by a mean 0.004 eV (0.6% of their mean size), and by at most 0.03."], "outcome": "The top is a saddle that was converged on DFT's forces, with a negative curvature along its mode. DFT relaxations from its two sides gave the structures before and after it. Those could stop at 0.05 eV/Å, so either may be a shelf and no true minimum. It's the highest point of a path of several stages, not all of which DFT followed.", "top_above_the_reactants_eV": {"rev-vdW-DF2": 0.99, "r²SCAN+rVV10": 0.95, "optB88-vdW": 0.9, "RPBE": 0.86, "range": "0.13 eV, 14% of their mean size (0.09 eV without RPBE)"}, "reaction_energy_eV": {"rev-vdW-DF2": 0.38, "r²SCAN+rVV10": 0.51, "optB88-vdW": 0.32, "RPBE": -0.53, "range": "1.04 eV, 239% of their mean size (0.19 eV without RPBE)", "signs": "differ, but only by RPBE's"}, "rates": {"about": "By transition-state theory, at kT/h over the highest in free energy of the top and the two sides, with no tunnelling, diffusion or count of equivalent paths. Where two fragments meet, a constant is per site, and is to be multiplied by both coverages. The adsorbate's atoms vibrate harmonically on a rigid slab, with imaginary modes and those under 50 cm⁻¹ raised to that, which understates the entropy of what is loosely bound.", "°C": [200, 300, 400], "forward": {"rev-vdW-DF2_zero_point_change_to_the_top_eV": -0.05, "rev-vdW-DF2_prefactor_over_the_top_at_300_°C_per_s": "3.2e+12", "log10_rate_constant_per_s": {"rev-vdW-DF2": [2.4, 4.2, 5.4], "r²SCAN+rVV10": [2.9, 4.6, 5.8], "optB88-vdW": [3.4, 5.0, 6.2], "RPBE": [3.8, 5.3, 6.4], "range": [1.4, 1.1, 1.0], "range_without_RPBE": [1.0, 0.8, 0.8]}}, "backward": {"rev-vdW-DF2_zero_point_change_to_the_top_eV": -0.04, "rev-vdW-DF2_prefactor_over_the_top_at_300_°C_per_s": "6.2e+11", "log10_rate_constant_per_s": {"rev-vdW-DF2": [5.7, 6.8, 7.5], "r²SCAN+rVV10": [7.6, 8.3, 8.8], "optB88-vdW": [6.1, 7.1, 7.8], "RPBE": [-2.6, 0.0, 1.7], "range": [10.2, 8.3, 7.1], "range_without_RPBE": [1.9, 1.5, 1.3]}}}, "in_rev-vdW-DF2": {"apart": {"Ru(acac)2*": "Ru to 2 Ru and 2 Si; C to 1 Ru (×2)", "Ru(acac)*": "Ru to 2 Ru and 2 Si", "acac*": "O to 1 Ru; C to 1 Ru (×2); O to 1 Si"}, "along_the_path": {"before": {"eV_against_the_top_on_the_structures_mesh": -0.45, "parting_Ru1–O21_Å": 2.05, "bonded": "Ru to 2 Ru and 2 Si; C to 1 Ru (×2); O to 1 Si"}, "top": {"eV_against_the_top_on_the_structures_mesh": 0.0, "parting_Ru1–O21_Å": 2.55, "bonded": "Ru to 2 Ru and 2 Si; C to 1 Ru (×3); O to 1 Ru; O to 1 Si"}, "after": {"eV_against_the_top_on_the_structures_mesh": -0.1, "parting_Ru1–O21_Å": 3.15, "bonded": "Ru to 2 Ru and 2 Si; C to 1 Ru (×3); O to 1 Ru; O to 1 Si"}}, "at_the_top": {"bonds_to_the_slab_Å": {"Ru1–Si(s)": [2.23, 2.35], "Ru1–Ru(s)": [2.61, 2.95], "C8–Ru(s)": [2.4], "O21–Ru(s)": [2.18], "C22–Ru(s)": [2.25], "C24–Ru(s)": [2.31], "O29–Si(s)": [1.76]}, "own_bonds_Å": {"C2–C6": 1.51, "Ru1–O7": 2.17, "C6–O7": 1.26, "C6–C8": 1.46, "C8–C10": 1.45, "C10–C11": 1.5, "Ru1–O15": 2.12, "C10–O15": 1.27, "C16–C20": 1.5, "C20–O21": 1.26, "C20–C22": 1.47, "C22–C24": 1.45, "C24–C25": 1.51, "C24–O29": 1.38}, "bader_charge_e": -1.52, "bader_charges_e": {"Ru1": -0.02, "C2": -0.0, "C6": 0.82, "O7": -1.1, "C8": -0.15, "C10": 0.8, "C11": 0.0, "O15": -1.1, "C16": 0.01, "C20": 0.82, "O21": -1.1, "C22": -0.14, "C24": 0.47, "C25": 0.03, "O29": -1.29}, "work_function_eV": {"clean": 5.13, "with_it": 4.05}, "d_band_centre_of_the_bonded_atoms_when_clean_eV": -1.32, "moment_of_the_cell_μB": 0.67, "largest_move_of_a_slab_atom_Å": 0.96, "wavenumbers_cm-1": "99i 47 66 81 92 100 102 109 116 129 131 144 161 168 175 189 200 223 226 236 242 249 260 264 321 369 390 428 448 487 515 552 573 594 597 634 657 791 842 876 899 907 926 957 978 986 987 988 992 1004 1005 1123 1159 1183 1212 1230 1327 1333 1338 1344 1351 1357 1398 1401 1406 1407 1414 1421 1422 1429 1472 1489 1523 2911 2927 2934 2936 2984 2986 2999 3000 3013 3026 3037 3040 3047 3054", "structure_Å": "Ru1 0.00 0.00 1.65; C2 3.18 2.48 3.37; H3 2.65 3.43 3.20; H4 4.18 2.52 2.93; H5 3.28 2.32 4.46; C6 2.38 1.33 2.81; O7 1.12 1.43 2.84; C8 3.09 0.13 2.39; H9 4.16 0.18 2.60; C10 2.48 -1.11 2.80; C11 3.33 -2.20 3.39; H12 3.40 -2.04 4.48; H13 2.88 -3.18 3.21; H14 4.35 -2.18 2.97; O15 1.23 -1.32 2.76; C16 -3.11 2.26 4.02; H17 -3.92 3.01 3.88; H18 -3.45 1.57 4.80; H19 -2.20 2.78 4.32; C20 -2.90 1.56 2.71; O21 -1.80 1.74 2.13; C22 -3.99 0.70 2.22; H23 -4.97 1.03 2.58; C24 -3.82 -0.74 2.29; C25 -4.90 -1.55 2.97; H26 -4.84 -2.61 2.68; H27 -5.91 -1.17 2.75; H28 -4.72 -1.49 4.06; O29 -2.57 -1.28 2.46; Si(s) 0.80 1.00 -0.17; Si(s) -1.85 -1.21 0.85; Ru(s) -1.66 1.76 -0.05; Ru(s) 0.74 -1.76 -0.12; Ru(s) 3.18 0.00 -0.01; Ru(s) -4.01 -0.03 0.10"}}, "notes": ["Whatever has over nine atoms other than H is in a wider cell than the rest. Each energy is taken against its own cell's clean slab."], "notes_on_the_results": {"doubts": ["The top moves an atom of the slab by 0.96 Å, so it doesn't simply lie on the face as that was cut."]}, "run_times": ["a search for a fragment's poses with the learned potential PET-MAD (141 atoms): 1,657 s on 16 vCPUs (Intel Xeon).", "a search for a step's saddles with the learned potential PET-MAD (141 atoms): 2,443 s on 16 vCPUs (AMD EPYC).", "rev-vdW-DF2 search for a saddle and its ends in our DFT code, with the learned potential PET-MAD choosing the steps, 2 runs (141 atoms): 1,284 to 2,458 s each on 16 vCPUs (AMD EPYC).", "rev-vdW-DF2 relaxation of a slab in our DFT code (112 atoms): 51 s on 16 vCPUs (AMD EPYC).", "rev-vdW-DF2 single point on a slab in our DFT code, with a search for lower electronic states, 2 runs (112 atoms): 32 to 483 s each on 16 vCPUs (AMD EPYC).", "r²SCAN+rVV10 single point on a slab in our DFT code, with a search for lower electronic states (112 atoms): 232 s on 16 vCPUs (AMD EPYC).", "optB88-vdW single point on a slab in our DFT code, with a search for lower electronic states (112 atoms): 64 s on 16 vCPUs (AMD EPYC).", "RPBE single point on a slab in our DFT code, with a search for lower electronic states (112 atoms): 51 s on 16 vCPUs (AMD EPYC).", "searches for saddles and their ends with a learned potential, and not DFT (141 atoms): 33 s on one shared H100.", "rev-vdW-DF2 single point on a slab in our DFT code, with a search for lower electronic states (141 atoms): 375 s on 32 vCPUs (AMD EPYC).", "r²SCAN+rVV10 single point on a slab in our DFT code, with a search for lower electronic states (141 atoms): 520 s on 32 vCPUs (AMD EPYC).", "optB88-vdW single point on a slab in our DFT code, with a search for lower electronic states (141 atoms): 868 s on 32 vCPUs (Intel Xeon).", "RPBE single point on a slab in our DFT code, with a search for lower electronic states (141 atoms): 705 s on 32 vCPUs (Intel Xeon).", "rev-vdW-DF2 force constants of an adsorbate by finite differences in our DFT code, 5 runs (141 atoms): 1,679 to 2,784 s each on 16 vCPUs (AMD EPYC, Intel Xeon)."]}